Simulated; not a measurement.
{"formula": "Mg5IrAu2", "space_group": "Pbam", "property": "Mössbauer parameters", "of": {"nucleus": "197Au"}, "method": {"name": "r²SCAN", "program": "dft", "known_error": "Those of linear gold(I) were 11 to 38% too small, and those of square-planar gold(III) up to 1.9 mm/s off, most of all where the measured one is near zero."}, "notes": ["Spin–orbit coupling is left out, which can move the gradients at and beside Ir and Au. In our tests it moved some heavy elements' by next to nothing, and Bi's in Bi₂Se₃ by over half.", "The line was fitted to shifts from −1.47 to +2.45 mm/s, so one outside that range may be further off."], "structure": {"cell": {"a": 5.638, "b": 11.122, "c": 4.435}, "sites": [["Mg", "2a", 0, 0, 0], ["Mg", "4g", 0.1021, 0.2659, 0], ["Mg", "4h", 0.1707, 0.6053, 0.5], ["Ir", "2c", 0, 0.5, 0], ["Au", "4h", 0.167, 0.8635, 0.5]], "relaxed_in": "r²SCAN", "starting_structure": "a calculated one from the Alexandria database"}, "values": {"sites": {"Au": {"isomer_shift_mm_per_s": null, "quadrupole_splitting_mm_per_s": 2.15, "Vzz_1e21_V_per_m2": 20.3, "asymmetry": 0.11, "Vzz_axis": "at 53° to its shortest bond (to Mg)"}}}, "ground_state": {"method": "r²SCAN", "program": "dft", "energy_above_hull_meV_per_atom": 27, "magnetic_order": "none"}, "notes_on_the_results": {"notes": ["The parameters are for atoms at rest. Velocities are for the γ ray of 77.3 keV. The splitting has the sign of eQVzz, for the ground level's tabulated quadrupole moment Q of +547 mb (Stone, IAEA, INDC(NDS)-0833, 2021).", "At Au the isomer shift comes out as +4.98 mm/s.", "By Löwdin's projections in the DFT code, Au's d orbitals hold 9.82 electrons, and dxy + dx²−y² − (dxz + dyz)/2 − dz² is −0.02, with z along the axis of Vzz. These counts move charge from anions to cations, so they compare only between sites with like neighbours, and to about 0.03 electron. A positive imbalance makes Vzz more positive, but uneven p orbitals, which aren't counted, often outweigh it.", "The isomer shift is against a source in Pt, from the density at the nucleus by a straight line that is fitted to the measured shifts of 12 sites. It misses those by nearly a fifth of their range, so the shift isn't given as a value."]}, "run_times": {"this_property": ["r²SCAN single point with electric field gradients (16 atoms, 640 k-points): 2.4 min on 4 vCPUs (Intel Xeon).", "r²SCAN single point with electric field gradients on a coarser k-mesh as a check (16 atoms, 336 k-points): 94 s on 4 vCPUs (Intel Xeon).", "r²SCAN single point (16 atoms, 336 k-points): 18 s on 16 vCPUs (AMD EPYC).", "Together these used 21 vCPU-minutes."]}}